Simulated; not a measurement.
{"reaction": "Al(SiH3)Cl2 → AlCl2 + SiH3", "what": "Loss of SiH3 from dichloro(silyl)aluminium as a radical, in the gas", "ligands": {"SiH3": "silyl"}, "about": "Each species is calculated as one uncharged molecule in vacuum, in its lowest form found, whatever its form in a real solid, liquid or vapour. Molecules are chosen to fill series, and some have never been made.", "series": ["Loss of SiH3 from M(SiH3)Cl2 as a radical, in the gas", "Loss of X from AlCl2X as a radical, in the gas", "Loss of SiH3 from Al(SiH3)Z2 as a radical, in the gas"], "method": {"program": "The DFT code, in Gaussian basis sets, with all electrons and scalar relativity (X2C).", "structures": "Shapes, conformers and spins were searched with the learned potential OrbMol-v2. The lowest few of each spin were then relaxed in PBE0-D3(BJ), which also gave the harmonic vibrations. That used x2c-TZVPPall on C and H, and the energies' basis on other atoms.", "energies": "Single points on those structures, each with a search for lower electronic states, in x2c-TZVPPall (quadruple zeta from K on) with added diffuse functions, and with no counterpoise correction. Open shells are unrestricted, and so is a singlet where that lowers it. Each species has the spin that is lowest in ωB97M-V, which is the main method. ωB97M(2) is a double hybrid.", "CCSD(T)": "On restricted Hartree–Fock orbitals, in x2c-TZVPPall, plus MP2's change on going to x2c-QZVPPall with added diffuse functions. Hf to Hg instead have cc-pwCVTZ-PP and cc-pwCVQZ-PP, with core potentials. The valence is correlated, with any shells just under it, and the rest is frozen. It isn't extrapolated to a complete basis.", "thermal_terms": "An ideal gas at 1 bar, of rigid rotors with PBE0-D3(BJ)'s unscaled harmonic vibrations. The entropy of modes under about 100 cm⁻¹ is damped by Grimme's formula. Only one conformer counts, so entropies and free energies of floppy molecules are rough. All the methods share these terms, and the spin–orbit shift.", "charges_and_bond_orders": "Intrinsic charges and spin populations come from the DFT code's own form of intrinsic atomic orbitals, and bond orders are Wiberg–Mayer indices in similar orbitals.", "spin_orbit_coupling": "Only degenerate radicals' first-order lowering is counted, from their PBE0 orbitals, or for a free atom from the DFT code's built-in PBE atom."}, "check_against_measurements": "This reaction counts as unchecked, as the check had too few cases like it. On 36 measured main-group bond enthalpies (nearly all to H, halogens or alkyls, and none of them to Ga or In), ωB97M-V is off by a mean of 10 kJ/mol (3.1%), and passes the marks that were set beforehand.", "check_of_the_search": "Of 139 random reactions that were searched again, with 2.5 times the effort and other random starts, 0 of 263 species and 2 of 32 saddles came out over 4 kJ/mol lower. The largest fall in a barrier was 41 kJ/mol (13%). The reaction enthalpies moved by a mean of 0.1 kJ/mol (0.04%). That leaves out 1 whose repeat hadn't ended.", "products_less_reactants": {"enthalpy_at_298_K_kJ_per_mol": {"ωB97M-V": 299.7, "PBE0-D3(BJ)": 284.7, "r²SCAN-D4": 271.6, "ωB97M(2)": 293.6, "CCSD(T)": 294.9}, "agreement": "The 5 values agree on its sign. They span 28 kJ/mol, or 9% of ωB97M-V's.", "its_parts_kJ_per_mol": {"ωB97M-V electronic energy": 308.0, "spin–orbit shift": 0.0, "PBE0-D3(BJ) zero-point energy": -10.1, "heating to 298 K": 1.8}, "PBE0-D3(BJ)_entropy_at_298_K_J_per_mol_K": 150, "ωB97M-V_Gibbs_energy_at_1_bar_kJ_per_mol": {"298 K": 255, "500 K": 223, "700 K": 192}, "D3(BJ)_dispersion's_part_of_PBE0's_value_kJ_per_mol": 6.2}, "the_broken_bond_in_PBE0-D3(BJ)": {"ligand": "SiH3", "distances_Å": {"Al–Si": 2.43}, "bond_order": 0.94, "relaxed_force_constant_N_per_m": 141, "ligand's_intrinsic_charge_e": -0.1, "ligand's_Bader_charge_e": -0.55, "electronic_energy_to_part_the_unrelaxed_fragments_kJ_per_mol": 293, "their_relaxation_afterwards_kJ_per_mol": {"the rest": 0, "the ligand": -1}}, "ceilings_on_the_rate": {"method": "A rough ceiling, as no path was searched: the equilibrium constant, times the rate at which the two products would rejoin if every collision of hard spheres 5 Å across did so, and at most kT/h. A barrier to rejoining, a change of spin or the need to line up makes the real rate lower, perhaps by powers of ten. It's the forward rate alone, in the high-pressure limit, so a small molecule at a reactor's pressure can be far slower, and a surface far faster. The rates aren't checked against measurements, and an error of 10 kJ/mol changes one 8-fold at 300 °C. The methods share their entropies, whose error can be tenfold too, and isn't in the spread.", "200 °C": {"log10_of_the_rate_per_s": {"ωB97M-V": -15.2, "PBE0-D3(BJ)": -13.6, "r²SCAN-D4": -12.1, "ωB97M(2)": -14.6, "CCSD(T)": -14.7}, "spread_across_methods_in_powers_of_ten": 3.1, "in_ωB97M-V": {"set_by": "the products' parting", "ΔH_kJ_per_mol": 298, "log10_of_the_prefactor_of_exp(−ΔH/RT)_per_s": 17.7}}, "300 °C": {"log10_of_the_rate_per_s": {"ωB97M-V": -9.5, "PBE0-D3(BJ)": -8.1, "r²SCAN-D4": -6.9, "ωB97M(2)": -8.9, "CCSD(T)": -9.0}, "spread_across_methods_in_powers_of_ten": 2.6, "in_ωB97M-V": {"set_by": "the products' parting", "ΔH_kJ_per_mol": 297, "log10_of_the_prefactor_of_exp(−ΔH/RT)_per_s": 17.6}}, "400 °C": {"log10_of_the_rate_per_s": {"ωB97M-V": -5.4, "PBE0-D3(BJ)": -4.3, "r²SCAN-D4": -3.3, "ωB97M(2)": -5.0, "CCSD(T)": -5.1}, "spread_across_methods_in_powers_of_ten": 2.2, "in_ωB97M-V": {"set_by": "the products' parting", "ΔH_kJ_per_mol": 295, "log10_of_the_prefactor_of_exp(−ΔH/RT)_per_s": 17.5}}}, "species": [{"species": "Al(SiH3)Cl2", "name": "dichloro(silyl)aluminium", "formula": "H3AlCl2Si", "spin": "singlet", "starts_relaxed": {"by the learned potential": 24, "by DFT, until clearly higher": 3}, "in_PBE0-D3(BJ)": {"bonds_to_the_centre": [{"ligand": "SiH3", "count": 1, "distances_Å": {"Al–Si": 2.43}, "bond_order": 0.94, "relaxed_force_constant_N_per_m": 141, "ligand's_intrinsic_charge_e": -0.1}, {"ligand": "Cl", "count": 2, "distances_Å": {"Al–Cl": 2.09}, "bond_order": 0.96, "relaxed_force_constant_N_per_m": 256, "ligand's_intrinsic_charge_e": -0.36}], "angles_degrees": {"Cl–Al–Cl": [117], "Cl–Al–Si": [121, 122]}, "centre's_charge_e": {"intrinsic": 0.82, "Bader": 2.19}, "dipole_moment_D": 1.55, "highest_filled_level_eV": -8.33, "orbital_gap_eV": 6.43, "zero_point_energy_kJ_per_mol": 72.5, "entropy_at_298_K_J_per_mol_K": 357, "strongest_harmonic_infrared_bands_[cm⁻¹,km/mol]": [[536, 127], [591, 136], [848, 215], [933, 76], [2222, 131]], "atoms_Å": "Al 0.000 0.000 0.000; Si -1.555 0.664 1.745; H -0.795 0.998 2.980; H -2.340 1.855 1.330; H -2.484 -0.455 2.052; Cl 0.578 1.301 -1.530; Cl 0.847 -1.912 -0.014"}}, {"species": "AlCl2", "name": "aluminium dichloride", "formula": "AlCl2", "spin": "doublet", "⟨S²⟩_in_ωB97M-V": 0.751, "starts_relaxed": {"by the learned potential": 8, "by DFT, until clearly higher": 3}, "in_PBE0-D3(BJ)": {"bonds_to_the_centre": [{"ligand": "Cl", "count": 2, "distances_Å": {"Al–Cl": 2.101}, "bond_order": 1.0, "relaxed_force_constant_N_per_m": 241, "ligand's_intrinsic_charge_e": -0.36}], "angles_degrees": {"Cl–Al–Cl": [119]}, "centre's_charge_e": {"intrinsic": 0.72, "Bader": 1.63}, "centre's_intrinsic_spin_population": 0.83, "dipole_moment_D": 1.49, "highest_filled_level_eV": -6.72, "orbital_gap_eV": 3.38, "zero_point_energy_kJ_per_mol": 7.0, "entropy_at_298_K_J_per_mol_K": 290, "strongest_harmonic_infrared_bands_[cm⁻¹,km/mol]": [[144, 7], [456, 46], [571, 169]], "atoms_Å": "Al 0.000 0.000 0.000; Cl 0.997 0.455 -1.792; Cl 0.917 -1.303 1.369"}}, {"species": "SiH3", "name": "silyl radical", "formula": "H3Si", "smiles": "[SiH3]", "spin": "doublet", "⟨S²⟩_in_ωB97M-V": 0.751}], "run_times": ["search over shapes, conformers and spins, with the learned potential OrbMol-v2, 3 runs (3 to 7 atoms): 9 to 20 s each on 4 vCPUs (AMD EPYC).", "PBE0-D3(BJ) relaxations and vibrations, in the DFT code, 3 runs (3 to 7 atoms): 9 to 132 s each on 4 vCPUs (AMD EPYC).", "single points in four functionals, with PBE0's charges and bond orders, in the DFT code, 3 runs (3 to 7 atoms): 10 to 48 s each on 4 vCPUs (AMD EPYC).", "CCSD(T) in a triple-zeta basis, and MP2 in a quadruple-zeta one, in the DFT code (7 atoms): 20 s on 8 vCPUs (AMD EPYC).", "CCSD(T) in a triple-zeta basis, and MP2 in a quadruple-zeta one, in the DFT code, 2 runs (3 to 4 atoms): 4 to 8 s each on 4 vCPUs (AMD EPYC).", "PBE0-D3(BJ) single points of the two unrelaxed fragments, in the DFT code (3 atoms): 5 s on 4 vCPUs (AMD EPYC)."]}